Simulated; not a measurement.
{"formula": "Y3AuSe2", "space_group": "Immm", "property": "Bader charges", "method": {"name": "r²SCAN+rVV10, with Bader's analysis of the density", "program": "our DFT code", "known_error": "In our tests on over 100 crystals, our DFT code's and VASP's mean charges of an element differed by 0.01 e in the median, and by about 0.3 e at most, in perchlorates, where our DFT code's match a calculation with all the electrons."}, "notes": ["A Bader charge is not an oxidation state: in a salt it's usually smaller, and in an alloy it also counts how the atoms share the space.", "Our own script averages the atoms' charges, and gives any maximum of the density on a bond between two like atoms of a non-metal or metalloid to those atoms.", "Electrons between the atoms, as in an electride, count as an atom's unless the density has a maximum there.", "The values leave out spin–orbit coupling."], "values": {"mean_charges_e": {"Y": 1.76, "Au": -2.18, "Se": -1.55}, "mean_basin_volumes_Å3": {"Y": 15.8, "Au": 36.4, "Se": 31.6}}, "structure": {"cell": {"a": 3.983, "b": 5.845, "c": 12.649}, "sites": [["Y", "2a", 0, 0, 0], ["Y", "4i", 0, 0, 0.3361], ["Au", "2d", 0.5, 0, 0.5], ["Se", "4j", 0.5, 0, 0.1682]], "relaxed_in": "r²SCAN+rVV10", "starting_structure": "a calculated one from the Alexandria database"}, "ground_state": {"method": "r²SCAN+rVV10", "program": "our DFT code", "energy_above_hull_meV_per_atom": 45, "magnetic_order": "none"}, "run_times": {"this_property": ["Our DFT code, r²SCAN+rVV10 single point with Bader charges (6 atoms, 648 k-points): 27 s on 4 vCPUs (AMD EPYC)."]}}